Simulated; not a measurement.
{"formula": "La4Ni3O8", "space_group": "I4/mmm", "property": "a calculation that gave no result", "of": {"calculation": "the electrons' response", "settings": {"functional": "hse06"}}, "method": {"name": "the electrons' response in HSE06, for the crystal as relaxed in r²SCAN+U (U = 2.4 eV on Ni)", "program": "dft"}, "notes": ["The remaining notes are on the crystal's structure and ground state.", "In our tests on oxides, the gap in r²SCAN with a U missed measured ones by 0.5 eV on average, and was about as often too wide as too narrow.", "r²SCAN+U can choose the wrong magnetic order, or give one to a crystal that really has none."], "caution": "The crystal's structure or ground state is in some doubt; see the notes after the results.", "structure": {"cell": {"a": 4.026, "c": 25.65}, "sites": [["La", "4e", 0, 0, 0.2993], ["La", "4e", 0, 0, 0.4339], ["Ni", "2a", 0, 0, 0], ["Ni", "4e", 0, 0, 0.1196], ["O", "4c", 0, 0.5, 0], ["O", "4d", 0, 0.5, 0.25], ["O", "8g", 0, 0.5, 0.1252]], "relaxed_in": "r²SCAN+U (U = 2.4 eV on Ni)", "starting_structure": "a measured one from the Crystallography Open Database"}, "ground_state": {"method": "r²SCAN+U", "program": "dft", "energy_above_hull_meV_per_atom": 122, "magnetic_order": "antiferromagnetic"}, "notes_on_the_results": {"notes": ["It was stopped before it finished.", "The remaining notes are on the crystal's structure and ground state.", "The lowest calculated mixture of competing phases rests on the fitted energy of Ni, with which that metal's compounds are usually off by 0.1 eV for each of its atoms, and seldom by over 0.3. Alloys and other metal-rich compounds of Ni are left out in r²SCAN+U, and one of them might lower the mixture."]}, "run_times": {"this_calculation": ["HSE06 single point (30 atoms, 20 k-points, spin-polarised): 37 min on 16 vCPUs (Intel Xeon).", "HSE06 DFPT permittivity and Born charges with their ground state, unfinished (30 atoms, 20 k-points, spin-polarised): 6.1 h on 16 vCPUs (Intel Xeon).", "Together these used 108 vCPU-hours."]}}